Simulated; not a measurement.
{"formula": "Y5Ru4Zn", "space_group": "P4/mmm", "property": "Mössbauer parameters", "of": {"nucleus": "99Ru"}, "method": {"name": "r²SCAN", "program": "dft", "known_error": "In our tests its isomer shifts missed 11 measured ones by 0.06 mm/s on average, of a range of 1.9."}, "notes": ["The parameters are for atoms at rest. Velocities are for the γ ray of 89.4 keV. The coupling is eQVzz, for the excited level's tabulated quadrupole moment Q of +231 mb (Stone, IAEA, INDC(NDS)-0833, 2021). A site's number counts its element's sites in the structure's order.", "The isomer shift is against Ru metal, from the density at the nucleus by a straight line that is fitted to the measured shifts of 11 sites. Four of those are complex ions, which we calculated in salts of our own choice. We haven't compared this nucleus's calculated couplings with measured ones."], "values": {"sites": {"Ru1": {"isomer_shift_mm_per_s": -0.21, "quadrupole_coupling_mm_per_s": 0.04, "Vzz_1e21_V_per_m2": 0.5, "asymmetry": 0, "Vzz_axis": "along c"}, "Ru2": {"isomer_shift_mm_per_s": -0.13, "quadrupole_coupling_mm_per_s": 0.12, "Vzz_1e21_V_per_m2": 1.6, "asymmetry": 0, "Vzz_axis": "along c"}}, "mean_isomer_shift_mm_per_s": -0.17}, "structure": {"cell": {"a": 3.415, "c": 17.319}, "sites": [["Y", "1a", 0, 0, 0], ["Y", "2g", 0, 0, 0.1943], ["Y", "2g", 0, 0, 0.3879], ["Ru", "2h", 0.5, 0.5, 0.0981], ["Ru", "2h", 0.5, 0.5, 0.2961], ["Zn", "1d", 0.5, 0.5, 0.5]], "relaxed_in": "r²SCAN", "starting_structure": "a calculated one from the Alexandria database"}, "ground_state": {"method": "r²SCAN", "program": "dft", "energy_above_hull_meV_per_atom": 16, "magnetic_order": "none"}, "notes_on_the_results": {"notes": ["At Ru1, a coarser mesh of k-points changes the quadrupole coupling by 0.01 mm/s.", "At Ru2, a coarser mesh of k-points changes the quadrupole coupling by 0.01 mm/s.", "By Löwdin's projections, Ru1's d orbitals hold 7.57 electrons, and dxy + dx²−y² − (dxz + dyz)/2 − dz² is −0.01, with z along the axis of Vzz; Ru2's d orbitals hold 7.56 electrons, and dxy + dx²−y² − (dxz + dyz)/2 − dz² is −0.03, with z along the axis of Vzz. These counts move charge from anions to cations, so they compare only between sites with like neighbours, and to about 0.03 electron. A positive imbalance makes Vzz more positive, but uneven p orbitals, which aren't counted, often outweigh it."]}, "run_times": {"this_property": ["r²SCAN single point with electric field gradients, 2 runs (10 atoms): 11 s (1,014 k-points) and 15 s (1,944 k-points) on 16 vCPUs (AMD EPYC).", "r²SCAN single point (10 atoms, 400 k-points): 30 s on 4 vCPUs (AMD EPYC).", "Together these used 8.9 vCPU-minutes."]}}